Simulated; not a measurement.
{"material": "amorphous Mg₀.₈Si₀.₂O₁.₂ on 4H-SiC", "family": "amorphous insulators on GaN and silicon carbide", "design": {"channel": "4H-SiC", "host": "Mg", "guest": "Si", "share": 0.2, "nitrogen": 0}, "what": "one cell of amorphous Mg₀.₈Si₀.₂O₁.₂", "formula": "Mg48O72Si12", "method": "Quenched from the melt with the learned potential PET-MAD, which also gave the vibrations, and relaxed with its cell in r²SCAN (our DFT code). The gap with vibrations is from one snapshot, so its difference from the gap at rest is noisy. A gap is at Γ. It passes over one filled level for every 20 anions, and up to as many empty ones that are spread over fewer than ten atoms. The optical permittivity is from r²SCAN in VASP.", "check_against_measurements": {"summary": "Barriers for holes were compared with 18 photoemission values from three groups, mostly of simple oxides on GaN. A change of insulator within one group's values was 0.63 eV off, against 1.03 eV for predicting no change, but among the metal oxides alone it was hardly better than predicting no change. Barriers for electrons failed the same check (1.6 eV off, no better than no change), and oxynitrides, the interface's own dipole and the other properties are unchecked.", "properties": {"barrier for holes": {"bar": "missed, with an error in a change of 0.63 eV, where 0.5 was allowed and predicting no change gives 1.03", "least_change_taken_as_resolved": "0.65 eV"}}, "failed": {"barrier for electrons": "an error in a change of 1.63 eV, against a bar of 0.50 and 1.60 for predicting no change"}}, "known_limit": "Against 12 measured cases on GaN and SiC, ten of this method's conduction edges were within about 0.8 eV, as often high as low. MgO's was about 3 eV too low, and that of an oxide of Al and Ti 1.5 eV too high. So a change in the barrier for electrons between insulators was no better than predicting none.", "caveats": ["By our own rule, a cell is partly crystallised if its cations' strongest Bragg peak is over half a perfect crystal's. Glassy ones have 0.15 to 0.4 of it, and some lie between.", "The hybrid's gaps of these glasses can miss those of real films by about 2 eV either way. Silica's is 9.9 eV against a measured 8.9 (Afanas'ev and Stesmans, 2000), and MgO's barriers on GaN are 2.3 eV for holes and 0.1 for electrons, against a measured 1.2 and 2.8 (Supardan and colleagues, 2019)."], "quench_ps": 14.7, "partly_crystallised": false, "density_g_cm3": 2.852, "optical_permittivity_zz": 2.692, "gap_ev": {"r2scan": 3.777, "hse06": 4.811, "dielectric_dependent_pbe0": 6.715, "dielectric_dependent_pbe0_with_vibrations": 6.62}, "cations": {"Mg": {"anions_around": 4.562, "median_bond_angstrom": 2.011}, "Si": {"anions_around": 4.0, "median_bond_angstrom": 1.633}}, "largest_force_left_ev_angstrom": 0.027, "structure_from_learned_potential": {"lattice_angstrom": [[11.571, 0.0, 0.0], [0.0, 11.571, 0.0], [0.0, 0.0, 11.571]], "sites_fractional": [["Mg", 0.5071, 0.2444, 0.3104], ["Mg", 0.2814, 0.3116, 0.1901], ["Mg", 0.9244, 0.2916, 0.7437], ["O", 0.8091, 0.093, 0.1624], ["O", 0.9877, 0.077, 0.5027], ["Mg", 0.1535, 0.9174, 0.9736], ["Mg", 0.6736, 0.5057, 0.3116], ["Mg", 0.0832, 0.768, 0.2648], ["Mg", 0.6383, 0.3297, 0.8802], ["O", 0.1896, 0.8716, 0.7953], ["O", 0.8568, 0.6157, 0.0185], ["Mg", 0.9126, 0.875, 0.8577], ["O", 0.9035, 0.5741, 0.8026], ["O", 0.6734, 0.5892, 0.8092], ["O", 0.4203, 0.5947, 0.736], ["O", 0.5926, 0.3682, 0.3857], ["O", 0.2017, 0.0376, 0.4463], ["O", 0.3428, 0.919, 0.6232], ["Mg", 0.8495, 0.6128, 0.5108], ["Si", 0.2915, 0.5322, 0.7244], ["Mg", 0.2643, 0.3466, 0.4283], ["O", 0.9006, 0.1219, 0.7616], ["Mg", 0.7261, 0.6772, 0.9407], ["O", 0.9956, 0.3999, 0.2356], ["O", 0.2522, 0.6935, 0.2802], ["Mg", 0.4661, 0.1372, 0.8002], ["Si", 0.5904, 0.6765, 0.1807], ["O", 0.7688, 0.3822, 0.2061], ["O", 0.1328, 0.8638, 0.1349], ["Si", 0.9631, 0.6085, 0.9276], ["O", 0.3743, 0.9948, 0.8281], ["Si", 0.426, 0.9027, 0.9281], ["O", 0.1814, 0.0898, 0.9492], ["Mg", 0.9631, 0.8077, 0.5383], ["Si", 0.0707, 0.0067, 0.4063], ["Si", 0.8713, 0.3827, 0.3001], ["Mg", 0.284, 0.8752, 0.4466], ["Mg", 0.2779, 0.0987, 0.2998], ["O", 0.2039, 0.6253, 0.7856], ["O", 0.5801, 0.7472, 0.629], ["Mg", 0.8267, 0.1299, 0.4546], ["Mg", 0.5019, 0.9924, 0.5798], ["O", 0.528, 0.4464, 0.9376], ["O", 0.6115, 0.2089, 0.7735], ["Mg", 0.2679, 0.6013, 0.4384], ["Mg", 0.4776, 0.6116, 0.9097], ["O", 0.9692, 0.2394, 0.0592], ["O", 0.6542, 0.9715, 0.6649], ["O", 0.578, 0.5799, 0.4477], ["Mg", 0.7811, 0.8304, 0.3144], ["Mg", 0.0489, 0.2575, 0.477], ["Mg", 0.0091, 0.1338, 0.9222], ["O", 0.5192, 0.4185, 0.5922], ["Mg", 0.5014, 0.7322, 0.4324], ["Si", 0.7101, 0.0394, 0.2411], ["Mg", 0.8006, 0.3696, 0.5361], ["O", 0.3737, 0.2073, 0.3996], ["Mg", 0.6314, 0.8371, 0.7667], ["O", 0.3164, 0.1309, 0.1341], ["O", 0.7479, 0.8364, 0.8916], ["Mg", 0.5721, 0.4008, 0.0959], ["O", 0.3257, 0.8558, 0.0105], ["O", 0.242, 0.5198, 0.5951], ["Mg", 0.2956, 0.1448, 0.5447], ["O", 0.0608, 0.2829, 0.8349], ["O", 0.8985, 0.2612, 0.3679], ["Mg", 0.9795, 0.9502, 0.1407], ["O", 0.3808, 0.4708, 0.3998], ["O", 0.7598, 0.0059, 0.3694], ["Mg", 0.0273, 0.2111, 0.2203], ["Mg", 0.408, 0.7545, 0.6661], ["O", 0.1662, 0.2501, 0.3097], ["Mg", 0.0194, 0.0368, 0.6739], ["Mg", 0.5804, 0.5763, 0.6498], ["O", 0.2267, 0.3067, 0.0265], ["O", 0.4834, 0.7992, 0.849], ["O", 0.5489, 0.8973, 0.446], ["Si", 0.2677, 0.9679, 0.7343], ["O", 0.7191, 0.6675, 0.2442], ["O", 0.4988, 0.7537, 0.2523], ["O", 0.0619, 0.5237, 0.974], ["O", 0.6709, 0.9098, 0.1952], ["Mg", 0.1923, 0.2772, 0.733], ["O", 0.1916, 0.2774, 0.5643], ["O", 0.0362, 0.0486, 0.2777], ["O", 0.9141, 0.8175, 0.219], ["O", 0.3511, 0.7289, 0.5053], ["O", 0.9826, 0.9732, 0.9709], ["O", 0.6478, 0.2578, 0.0309], ["Mg", 0.8799, 0.6615, 0.1765], ["Mg", 0.6579, 0.8886, 0.0282], ["O", 0.1298, 0.481, 0.4074], ["O", 0.9623, 0.3613, 0.5907], ["Mg", 0.7366, 0.1139, 0.7113], ["Mg", 0.5107, 0.9305, 0.2857], ["Mg", 0.1973, 0.6294, 0.9535], ["O", 0.8305, 0.4791, 0.3967], ["O", 0.7333, 0.2164, 0.5655], ["O", 0.5823, 0.1038, 0.2428], ["Mg", 0.6831, 0.8576, 0.5408], ["Mg", 0.5063, 0.1627, 0.077], ["O", 0.0038, 0.6494, 0.581], ["O", 0.3943, 0.2058, 0.9355], ["O", 0.5454, 0.5429, 0.1891], ["O", 0.4422, 0.1411, 0.63], ["O", 0.3457, 0.9407, 0.2981], ["Si", 0.7829, 0.5133, 0.7619], ["O", 0.1949, 0.0823, 0.6964], ["Si", 0.0972, 0.497, 0.2711], ["Si", 0.2745, 0.1729, 0.007], ["O", 0.0221, 0.6119, 0.2487], ["Mg", 0.0848, 0.7394, 0.7343], ["Mg", 0.3635, 0.3964, 0.9474], ["O", 0.7873, 0.3812, 0.8057], ["O", 0.0724, 0.8652, 0.4204], ["Mg", 0.5671, 0.257, 0.6145], ["O", 0.8102, 0.7731, 0.4732], ["O", 0.3422, 0.5744, 0.0126], ["Mg", 0.0747, 0.4954, 0.5709], ["O", 0.0235, 0.7325, 0.9012], ["Mg", 0.2926, 0.8345, 0.1798], ["Mg", 0.8006, 0.2444, 0.0918], ["Mg", 0.0704, 0.3569, 0.9853], ["O", 0.5235, 0.9836, 0.9914], ["O", 0.2126, 0.4684, 0.1993], ["Mg", 0.3463, 0.575, 0.1874], ["O", 0.9731, 0.8746, 0.6925], ["O", 0.7609, 0.5176, 0.6223], ["O", 0.2912, 0.4076, 0.7911], ["O", 0.6018, 0.7162, 0.0456], ["O", 0.4502, 0.3128, 0.166], ["Si", 0.5079, 0.4562, 0.4573]]}, "structure_after_r2scan": {"lattice_angstrom": [[11.494, 0.213, 0.016], [0.213, 11.656, 0.029], [0.016, 0.029, 11.546]], "sites_fractional": [["Mg", 0.506, 0.2501, 0.3099], ["Mg", 0.2792, 0.3129, 0.1917], ["Mg", 0.9233, 0.2898, 0.7402], ["O", 0.8068, 0.0818, 0.1513], ["O", 0.9852, 0.0783, 0.5021], ["Mg", 0.1595, 0.9211, 0.9772], ["Mg", 0.6718, 0.5088, 0.3107], ["Mg", 0.0835, 0.7684, 0.2632], ["Mg", 0.6377, 0.3269, 0.8785], ["O", 0.1933, 0.8695, 0.7969], ["O", 0.8568, 0.6164, 0.0202], ["Mg", 0.9153, 0.8745, 0.858], ["O", 0.9007, 0.5694, 0.8037], ["O", 0.6696, 0.5915, 0.811], ["O", 0.4216, 0.5918, 0.7334], ["O", 0.5954, 0.3696, 0.382], ["O", 0.2003, 0.0407, 0.4485], ["O", 0.3429, 0.9202, 0.6231], ["Mg", 0.854, 0.6101, 0.5094], ["Si", 0.2945, 0.5294, 0.7232], ["Mg", 0.2654, 0.349, 0.4336], ["O", 0.9011, 0.1227, 0.762], ["Mg", 0.7249, 0.6779, 0.9402], ["O", 0.9944, 0.4047, 0.2331], ["O", 0.2532, 0.692, 0.2819], ["Mg", 0.4723, 0.1288, 0.8051], ["Si", 0.5894, 0.6801, 0.1808], ["O", 0.7667, 0.3846, 0.2015], ["O", 0.1336, 0.8622, 0.1345], ["Si", 0.9615, 0.6061, 0.9264], ["O", 0.3729, 0.9944, 0.8279], ["Si", 0.4296, 0.9027, 0.9272], ["O", 0.1843, 0.0915, 0.9554], ["Mg", 0.9652, 0.8052, 0.5368], ["Si", 0.0707, 0.0084, 0.4065], ["Si", 0.8696, 0.3839, 0.2958], ["Mg", 0.2799, 0.8758, 0.4484], ["Mg", 0.2803, 0.101, 0.3031], ["O", 0.2056, 0.6238, 0.7846], ["O", 0.5791, 0.7475, 0.6279], ["Mg", 0.8259, 0.133, 0.4489], ["Mg", 0.5008, 0.9913, 0.5803], ["O", 0.5286, 0.4453, 0.9382], ["O", 0.6123, 0.2056, 0.7746], ["Mg", 0.2672, 0.603, 0.4398], ["Mg", 0.4767, 0.608, 0.9063], ["O", 0.969, 0.2369, 0.0612], ["O", 0.6545, 0.9691, 0.6664], ["O", 0.5739, 0.5792, 0.4487], ["Mg", 0.7795, 0.8318, 0.3154], ["Mg", 0.0497, 0.2587, 0.4749], ["Mg", 0.0104, 0.1334, 0.9206], ["O", 0.5221, 0.4165, 0.5912], ["Mg", 0.5, 0.7352, 0.4346], ["Si", 0.7088, 0.0388, 0.2376], ["Mg", 0.7925, 0.3709, 0.5361], ["O", 0.3761, 0.2073, 0.4028], ["Mg", 0.6304, 0.8344, 0.7675], ["O", 0.3233, 0.135, 0.1378], ["O", 0.7508, 0.8344, 0.8899], ["Mg", 0.5761, 0.4028, 0.0972], ["O", 0.3335, 0.8634, 0.0167], ["O", 0.2454, 0.5159, 0.594], ["Mg", 0.2936, 0.1444, 0.5475], ["O", 0.0587, 0.2831, 0.8348], ["O", 0.8988, 0.2598, 0.3587], ["Mg", 0.9759, 0.9527, 0.1391], ["O", 0.3807, 0.4694, 0.3982], ["O", 0.7618, 0.0095, 0.3657], ["Mg", 0.0299, 0.2115, 0.221], ["Mg", 0.4056, 0.7544, 0.6692], ["O", 0.1659, 0.2508, 0.3124], ["Mg", 0.0179, 0.035, 0.6724], ["Mg", 0.5801, 0.5772, 0.6449], ["O", 0.2246, 0.3066, 0.0281], ["O", 0.4814, 0.7959, 0.8471], ["O", 0.551, 0.898, 0.4452], ["Si", 0.2668, 0.9672, 0.7357], ["O", 0.7179, 0.6688, 0.2466], ["O", 0.4966, 0.7577, 0.2535], ["O", 0.063, 0.5204, 0.9728], ["O", 0.6666, 0.9111, 0.197], ["Mg", 0.1947, 0.2778, 0.7378], ["O", 0.1896, 0.28, 0.5681], ["O", 0.0369, 0.0496, 0.2771], ["O", 0.9115, 0.82, 0.2162], ["O", 0.3482, 0.7291, 0.508], ["O", 0.9862, 0.9734, 0.9674], ["O", 0.6484, 0.2569, 0.0308], ["Mg", 0.8798, 0.6649, 0.1769], ["Mg", 0.6647, 0.8904, 0.029], ["O", 0.1285, 0.478, 0.4092], ["O", 0.9575, 0.3611, 0.5868], ["Mg", 0.7384, 0.1105, 0.7094], ["Mg", 0.5085, 0.931, 0.2856], ["Mg", 0.1937, 0.6257, 0.9523], ["O", 0.8278, 0.4776, 0.3949], ["O", 0.7318, 0.2163, 0.5634], ["O", 0.5822, 0.1097, 0.2397], ["Mg", 0.6833, 0.8543, 0.5427], ["Mg", 0.5081, 0.169, 0.0782], ["O", 0.0068, 0.647, 0.5812], ["O", 0.3958, 0.2045, 0.9365], ["O", 0.5453, 0.5481, 0.1872], ["O", 0.4402, 0.1393, 0.6346], ["O", 0.3428, 0.9406, 0.3007], ["Si", 0.78, 0.5136, 0.7621], ["O", 0.1895, 0.0808, 0.6985], ["Si", 0.0949, 0.497, 0.2734], ["Si", 0.2769, 0.1737, 0.0099], ["O", 0.0205, 0.615, 0.2551], ["Mg", 0.0872, 0.7393, 0.7339], ["Mg", 0.3645, 0.3964, 0.9523], ["O", 0.7837, 0.3811, 0.8022], ["O", 0.0762, 0.8676, 0.4217], ["Mg", 0.5633, 0.2533, 0.6166], ["O", 0.8123, 0.7715, 0.4723], ["O", 0.3412, 0.5744, 0.0129], ["Mg", 0.0766, 0.4898, 0.5741], ["O", 0.0204, 0.7276, 0.8979], ["Mg", 0.2959, 0.8319, 0.1834], ["Mg", 0.8007, 0.2391, 0.0923], ["Mg", 0.0655, 0.3549, 0.9856], ["O", 0.5309, 0.9832, 0.9788], ["O", 0.2112, 0.4696, 0.2002], ["Mg", 0.3462, 0.5702, 0.1881], ["O", 0.9749, 0.8741, 0.69], ["O", 0.7594, 0.5217, 0.6219], ["O", 0.2941, 0.4067, 0.7928], ["O", 0.6038, 0.7224, 0.0475], ["O", 0.4481, 0.3215, 0.1644], ["Si", 0.5086, 0.4558, 0.4566]]}, "run_times": ["r²SCAN and HSE06 on the channel's crystal in our DFT code (8 atoms): 8 s on 16 vCPUs (Intel Xeon).", "melt, quench and vibrations of the glass with PET-MAD, 6 runs (132 atoms): 2,830 to 3,625 s each on 4 vCPUs (AMD EPYC).", "r²SCAN relaxation of the glass in our DFT code, 6 runs (132 atoms): 139 to 285 s each on 16 vCPUs (AMD EPYC, Intel Xeon).", "levels of the glass in our DFT code, once with HSE06 and twice with dielectric-dependent PBE0, 6 runs (132 atoms): 309 to 537 s each on 16 vCPUs (AMD EPYC, Intel Xeon).", "melt and quench of the insulator on the channel with PET-MAD, 10 runs (301 atoms): 630 to 2,177 s each on 16 vCPUs (AMD EPYC, Intel Xeon).", "r²SCAN relaxation of the stack in our DFT code, 10 runs (397 atoms): 172 to 303 s each on 16 vCPUs (AMD EPYC, Intel Xeon)."]}